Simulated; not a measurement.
{"formula": "Pb2ZrTiO6", "space_group": "P4mm", "property": "pair of antisites", "of": {"defect": "Ti and Zr on each other's sites", "charge": 0}, "method": {"name": "r²SCAN supercell, relaxed in a fixed cell", "program": "dft", "known_error": "It wasn't checked against measurement; in seven tests a larger cell changed it by up to 0.34 eV, and may change it by more where the two atoms aren't neighbours or leave their sites."}, "notes": ["Two nearby atoms of unlike elements, from among Pb, Ti and Zr, were exchanged in a supercell of 80 atoms that repeats every 11.3 Å, and all atoms were relaxed in the fixed cell.", "Only the neutral defect was calculated, though in a crystal with a gap a charged one may cost less.", "The values leave out spin–orbit coupling.", "The remaining notes are on the crystal's structure and ground state.", "The gap in r²SCAN is typically 20 to 30% too narrow, by our tests.", "With spin–orbit coupling a gap in r²SCAN is usually too narrow, so it needn't be nearer the real one than the gap without."], "structure": {"cell": {"a": 5.646, "c": 4.324}, "sites": [["Pb", "2c", 0.5, 0, 0], ["Zr", "1a", 0, 0, 0.4384], ["Ti", "1b", 0.5, 0.5, 0.4486], ["O", "1a", 0, 0, 0.8948], ["O", "1b", 0.5, 0.5, 0.8516], ["O", "4d", 0.2584, 0.2584, 0.3537]], "relaxed_in": "r²SCAN", "starting_structure": "a calculated one from the Materials Project"}, "values": {"energy_to_exchange_two_nearby_atoms_eV": 0.32}, "ground_state": {"method": "r²SCAN", "program": "dft", "energy_above_hull_meV_per_atom": 21, "magnetic_order": "none"}, "notes_on_the_results": {"notes": ["The cheapest pair is Ti–Zr (3.99 Å), whose exchange takes 0.32 eV.", "The mean distance to the atoms that were nearest to each site goes from 1.74 to 1.94 Å with Zr on Ti's site (1 O) and from 2.07 to 1.95 Å with Ti on Zr's site (5 O, which end at 1.78 to 2.01 Å).", "The crystal's gap in r²SCAN is 2.80 eV, and the swap leaves no level deep in it, and no free electrons or holes.", "A learned potential (PET-OMat) gave DFT its first guess, and found no other low minimum by pushing the atoms around this pair, leaving aside any in which it goes back. Further pairs were relaxed only with that potential, which puts Pb–Ti (3.70 Å), Pb–Zr (3.72 Å), Pb–Zr (3.40 Å) and Pb–Ti (3.43 Å) higher, though it can misrank them."]}, "run_times": {"this_property": ["The learned potential PET-OMat, relaxations of a supercell with an antisite pair (80 atoms, 5 defect positions): 65 s on 16 vCPUs (AMD EPYC).", "r²SCAN relaxation in a fixed cell, 2 runs (80 atoms, 2×2×2 k-mesh): 40 s (5 steps) and 40 s (7 steps) on 16 vCPUs (AMD EPYC).", "r²SCAN single point, 3 runs (80 atoms): from 34 s to 40 s (both of those: 2×2×2 k-mesh, spin-polarised) on 16 vCPUs (AMD EPYC), summing to 1.9 min.", "r²SCAN single point, 2 runs (10 atoms): 7 s (128 k-points) and 7 s (64 k-points) on 4 vCPUs (Intel Xeon 6975P-C).", "Together these used 69 vCPU-minutes.", "Its runs, timed or not, include those on the perfect crystal."]}}